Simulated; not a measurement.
{"formula": "RbInTe", "space_group": "Cmcm", "property": "band gap", "method": {"name": "HSE06, without phonons or spin–orbit coupling, but for the values that name the coupling", "program": "dft", "known_error": "In our tests on 27 semiconductors to which it gave under 1 eV, HSE06 missed the measured gap by 0.2 eV on average."}, "notes": ["The change that spin–orbit coupling makes to the gap is from HSE06 made self-consistent with it.", "Coordinates of k are in the reciprocal axes of the conventional cell."], "caution": "Some of these results are doubtful; see the notes after them.", "structure": {"cell": {"a": 4.456, "b": 19.05, "c": 5.453}, "sites": [["Rb", "4c", 0, 0.1737, 0.25], ["In", "4c", 0, 0.9717, 0.25], ["Te", "4c", 0, 0.3692, 0.25]], "relaxed_in": "r²SCAN+rVV10", "starting_structure": "a calculated one from the Open Quantum Materials Database"}, "values": {"band_gap_eV": 0.2, "gap_type": "indirect", "valence_top_at": "zone-boundary point k = (0, 1, 0)", "conduction_bottom_at": "Γ", "least_direct_gap_eV": 0.25, "least_direct_gap_at": "zone-boundary point k = (0, 1, 0)", "band_gap_with_spin_orbit_eV": 0.18, "least_direct_gap_with_spin_orbit_eV": 0.22}, "ground_state": {"method": "r²SCAN+rVV10", "program": "dft", "energy_above_hull_meV_per_atom": 9, "band_gap_eV": 0.0, "band_gap_with_spin_orbit_eV": 0.0, "magnetic_order": "none"}, "notes_on_the_results": {"notes": ["In so narrow a gap the coupling may have inverted the bands, which this calculation doesn't check.", "The remaining notes are on the crystal's structure and ground state.", "The ground state's bands, in r²SCAN+rVV10, touch or overlap only slightly, and that functional can close a real gap."]}, "run_times": {"this_property": ["HSE06 single point with band energies, 9 runs (6 atoms): from 11 s (36 k-points, bands at 4 k-points) to 27 s (72 k-points, bands at 4 k-points) on 16 vCPUs, summing to 2.4 min.", "HSE06+SOC single point (6 atoms, 60 k-points): 80 s on 16 vCPUs (Intel Xeon 6975P-C).", "HSE06+SOC single point with band energies, 2 runs (6 atoms, 60 k-points, bands at 5 k-points): 74 s to 1.8 min each on 16 vCPUs (AMD EPYC).", "Together these used 1.8 vCPU-hours."]}}